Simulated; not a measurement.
{"formula": "Cu2SnI4", "space_group": "C2/m", "property": "effective masses", "method": {"name": "r²SCAN+rVV10 without spin–orbit coupling or phonons, as the bare bands' conductivity masses, averaged over each edge's carriers at 300 K", "program": "The DFT code and BoltzTraP2 26.3.1", "known_error": "In our tests against HSE06 with spin–orbit coupling, r²SCAN's mean masses were 8% off for the electrons of 12 semiconductors and 13% off for the holes of nine, which were mostly too light."}, "notes": ["The layers lie in the bc plane.", "A carrier's mass is the harmonic mean over directions.", "The distance to the next band is the least at one k-point, among the states within 0.1 eV of the edge.", "Spin–orbit coupling on its heavy atoms can change the masses markedly.", "Coordinates of k are in the reciprocal axes of the conventional cell.", "The remaining notes are on the crystal's structure and ground state.", "r²SCAN binds monovalent Cu in halides too weakly against divalent Cu and the metal, by 0.3 to 0.5 eV for each Cu atom in our tests against measurement. So it makes the real CuCl, CuBr and CuI unstable, and halides with less Cu too stable.", "r²SCAN+rVV10 puts Cu's and Ag's filled d levels too high, so such a compound's gap is typically 1 to 2 eV too narrow, and can close."], "structure": {"cell": {"a": 14.452, "b": 4.315, "c": 7.603, "beta": 98.45}, "sites": [["Cu", "4i", 0.4075, 0, 0.4596], ["Sn", "2a", 0, 0, 0], ["I", "4i", 0.1243, 0, 0.3822], ["I", "4i", 0.364, 0, 0.1244]], "relaxed_in": "r²SCAN+rVV10", "starting_structure": "a calculated one from the Alexandria database"}, "values": {"electron_mass_mₑ": 0.49, "electron_masses_by_direction_mₑ": {"at 4° from the normal to the ab plane": 0.37, "along b": 0.41, "at 4° from a": 0.97}, "electron_mass_within_layers_mₑ": 0.39, "electron_density_of_states_mass_mₑ": 0.92, "effective_density_of_conduction_states_at_300_K_per_cm3": 2.2e+19, "conduction_bottom_at": "near k = (0.48, 0, 0.02)", "distance_to_the_next_conduction_band_eV": 0.24, "hole_mass_mₑ": 1.1, "hole_masses_by_direction_mₑ": {"at 23° from [101]": 0.74, "along b": 1.3, "at 12° from [10−1]": 1.7}, "hole_mass_within_layers_mₑ": 1.2, "hole_density_of_states_mass_mₑ": 1.6, "effective_density_of_valence_states_at_300_K_per_cm3": 5.3e+19, "valence_top_at": "near k = (0.06, 0.12, 0.48)", "distance_to_the_next_valence_band_eV": 0.24}, "ground_state": {"method": "r²SCAN+rVV10", "program": "dft", "energy_above_hull_meV_per_atom": 59, "magnetic_order": "none"}, "run_times": {"this_property": ["r²SCAN+rVV10 single point with band energies, 2 runs (7 atoms, 48 k-points): 9 s (bands at 1 k-point) and 21 s (bands at 69 k-points) on 4 vCPUs (Intel Xeon).", "r²SCAN+rVV10 single point with band energies, 4 runs (7 atoms, 48 k-points): from 14 s (bands at 234 k-points) to 19 s (bands at 320 k-points) on 16 vCPUs (Intel Xeon), summing to 68 s.", "BoltzTraP2, band interpolation and Boltzmann transport (7 atoms, 6 bands, 542 irreducible k-points): 8 s on 4 vCPUs (AMD EPYC).", "Together these used 21 vCPU-minutes."]}}